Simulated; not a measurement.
{"formula": "Li2CaCdCl6", "space_group": "R3", "property": "band gap", "method": {"name": "HSE06, without phonons or spin–orbit coupling, but for the values that name the coupling", "program": "dft"}, "notes": ["HSE06's band edges were sought on its k-mesh, at points where the ground state's bands lie at or near their edges, and where its own levels pointed to a narrower gap. So a place that symmetry doesn't fix is usually taken from those bands, and is only rough.", "Coordinates of k are in the reciprocal axes of the conventional cell."], "structure": {"cell": {"a": 6.582, "c": 18.028}, "sites": [["Li", "3a", 0, 0, 0], ["Li", "3a", 0, 0, 0.4984], ["Ca", "3a", 0, 0, 0.6977], ["Cd", "3a", 0, 0, 0.1974], ["Cl", "9b", 0.0101, 0.3559, 0.2638], ["Cl", "9b", 0.0141, 0.6417, 0.7658]], "relaxed_in": "r²SCAN", "starting_structure": "a calculated one from the Alexandria database"}, "values": {"band_gap_eV": 5.73, "gap_type": "indirect", "valence_top_at": "near k = (0.14, 0.14, 0)", "conduction_bottom_at": "Γ", "least_direct_gap_eV": 5.79, "least_direct_gap_at": "Γ", "band_gap_with_spin_orbit_eV": 5.71}, "ground_state": {"method": "r²SCAN", "program": "dft", "energy_above_hull_meV_per_atom": 19, "band_gap_eV": 4.97, "magnetic_order": "none"}, "notes_on_the_results": {"notes": ["At their nearest, the two edges' k-points lie 0.27 Å⁻¹ apart.", "The gap with spin–orbit coupling is HSE06's, less the 0.02 eV that the coupling takes from the gap in r²SCAN on this structure."], "on_the_method": {"known_error": "In our tests on ten ionic halides to which it gave 4 to 6 eV, HSE06 was 1.1 to 2.6 eV narrower than the measured band gap."}}, "run_times": {"this_property": ["HSE06 single point with band energies (10 atoms, 25 k-points, bands at 6 k-points): 32 s on 16 vCPUs (Intel Xeon).", "r²SCAN+SOC single point with band energies (10 atoms, 50 k-points, with a search for the band edges over many further k-points): 40 s on 16 vCPUs (Intel Xeon).", "Together these used 19 vCPU-minutes.", "Of these, the runs added for a study of the band edges with spin–orbit coupling (methods run: r²SCAN+SOC) used 11 vCPU-minutes.", "A calculation may also rest on runs that weren't added for it."]}}